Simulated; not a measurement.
{"formula": "Mn2CoRu", "space_group": "Imm2", "property": "altermagnetism and spin splitting", "method": {"name": "r²SCAN", "program": "dft", "known_error": "Its classing of a given order agreed with a second analysis for all 137 antiferromagnets in our tests, so it is as sure as the calculated order and structure."}, "notes": ["These values belong to the calculated collinear order, which may well not be the real one, and another order would have others.", "The remaining notes are on the crystal's structure and ground state.", "r²SCAN puts the magnetic metals Cr, Fe and Co too low in energy beside many of their compounds, so one that has been made can seem unstable, most of all where that element is among its competing phases.", "A non-collinear magnetic order, of which none was calculated, may be lower.", "r²SCAN can give a metal moments that are too large, or that the real one lacks, and can choose the wrong order.", "r²SCAN's large moments on Mn made several metals' volumes over 5% too large in our tests."], "values": {"is_altermagnet": false, "largest_spin_moment_within_a_sphere_μB": 3.52}, "structure": {"cell": {"a": 3.065, "b": 4.126, "c": 8.222}, "sites": [["Mn", "2a", 0, 0, 0], ["Mn", "2b", 0, 0.5, 0.2426], ["Co", "2a", 0, 0, 0.4987], ["Ru", "2b", 0, 0.5, 0.757]], "relaxed_in": "r²SCAN", "starting_structure": "a calculated one from the Alexandria database"}, "ground_state": {"method": "r²SCAN", "program": "dft", "energy_above_hull_meV_per_atom": 65, "magnetic_order": "antiferromagnetic"}, "notes_on_the_results": {"notes": ["In the calculated order, spins are parallel out to 2.57 Å, and opposed in all of the Mn1–Mn2 pairs at 2.61 Å and in none at 2.87 Å. An element's sites are numbered as they come in the structure. The real crystal's pattern can be another.", "It isn't an altermagnet, since a translation takes one spin's atoms to the other's, which makes the two spins' bands the same at every k-point. None of the orders that were searched is one.", "The remaining notes are on the crystal's structure and ground state.", "The crystal's relaxation began in space group I-4m2 with 4 atoms in the primitive cell, and didn't keep that symmetry."]}}